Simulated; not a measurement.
{"material": "Re(0001) on C-ended W₂C(110) (ζ-Fe₂N structure)", "family": "metal films on conducting carbides and nitrides", "design": {"metal": "Re(0001)", "substrate": "W2C(110):C"}, "interface": "Re(0001) on C-ended W₂C(110) (ζ-Fe₂N structure)", "metal_structure": "hcp", "model": "A clean film on a clean face, at 0 K. It is strained to a common cell with at least six of its atoms to a layer, and never to a smaller one or a multiple of that, even where the two lattices match, so it usually meets the face at many different sites. The work of adhesion is the work to part them, or twice the metal's surface energy if that is less. The contact angle follows from it by the Young–Dupré equation.", "method": "r²SCAN+rVV10 with PAW at 450 eV, in the DFT code. The learned potential PET-MAD searched for the face's reconstruction and the film's placing, and DFT relaxed the lowest that it found, with the ceramic's lower half held and the film's outer layers rigid. There is no dipole correction. Each material's crystal and surface energy, and an insulator's band edges, were calculated once beforehand, and aren't among this design's timed runs.", "check_against_measurements": {"summary": "The work of adhesion was compared with published wetting, mostly read at second hand (Samsonov 1980, Xiao 1996, Nicholas 1998, Frage 2002, and others). Nearly all is of liquid drops, whose works were divided by 0.78, the median ratio of the liquids' measured tensions to the calculated surface energies. Only six pairs on these crystals were scored, too few for a verdict. Changes between Ag, Cu, Co and Ni on TiN were 0.89 J/m² off, against 1.68 for predicting none. The one change of substrate was 2.7 J/m² off, against a single doubtful angle for Co on ZrN, so the least change is supported only for a change of metal. On TiN and TiC, Ag, Cu, Co and Sn came out 0.5 to 1.2 J/m² too high. Pairs that reacted in the laboratory or were disputed were left out, though some are allowed here, such as Co on TiC. The angle was not scored, and the height is unchecked. Those six are all on the rock salt structure. Two that were found later, Cu on Mo₂C and Ag on Ti₂SnC, were missed by 0.1 and 0.2 J/m². The second was calculated to wet fully, so its value is just twice silver's surface energy. The other structures are unchecked, as are films of Sb, Bi and compounds.", "properties": {"work of adhesion": {"bar": "missed, with an error in a change of 1.30 J/m² where at most 0.45 was allowed, on 4 independent changes where 8 were needed", "least_change_taken_as_resolved": "1.5 J/m²"}}}, "known_limit": "The work to part is the strained film's, while the metal's surface energy is the unstrained one. The contact angle, the cap on the work of adhesion and any interface energy therefore mix the two, and may be biased where the strain changes the film's area by over 5%, as it does in this cell. The size of that bias wasn't calculated.", "warnings": ["This face's ending names its highest atoms, or an ionic crystal's highest cation, which needn't make up its whole outer plane."], "work_of_adhesion_J_per_m2": 4.24, "work_to_part_J_per_m2": 4.24, "work_to_part_before_sides_relax_J_per_m2": 5.07, "work_to_part_by_PET_MAD_J_per_m2": 4.01, "given_back_as_sides_relax_J_per_m2": {"film": 0.29, "ceramic": 0.54}, "contact_angle_degrees": 71, "metal_surface_energy_J_per_m2": 3.21, "ceramic_surface_energy_mean_of_both_faces_J_per_m2": 3.34, "first_layer_above_highest_ceramic_atom_angstrom": 1.6, "first_layer_to_nearest_ceramic_atom": {"Re–W": {"least_angstrom": 2.52, "mean_angstrom": 2.74, "film_atoms": 17, "film_atoms_near_the_least": 15, "near_means_within_angstrom": 0.35}, "Re–C": {"least_angstrom": 2.0, "mean_angstrom": 2.44, "film_atoms": 17, "film_atoms_near_the_least": 9, "near_means_within_angstrom": 0.35}}, "in_the_top_angstrom_of_a_cell_of_the_bare_face": "4 C and 2 W", "area_angstrom2": 119.7, "film_principal_strains": [0.0619, 0.0105], "angle_as_laid_between_film_shortest_in_plane_bond_and_face_shortest_repeat_degrees": 9.3, "k_mesh": [3, 2, 1], "crystals": ["W₂C is indexed in Pbcn, with a = 4.710 Å, b = 6.064 Å, c = 5.195 Å, as DFT relaxed it. It started from the Materials Project's entry mp-2034, which PET-MAD relaxed first."], "structure_relaxed_by_PET_MAD": {"cell_angstrom": [[7.679, 0.0, 0.0], [0.0, 15.585, 0.0], [0.0, 0.0, 29.659]], "elements": ["W", "W", "W", "W", "W", "W", "C", "C", "C", "C", "C", "C", "C", "C", "C", "C", "C", "C", "W", "W", "W", "W", "W", "W", "W", "W", "W", "W", "W", "W", "W", "W", "W", "W", "W", "W", "W", "W", "W", "W", "W", "W", "C", "C", "C", "C", "C", "C", "C", "C", "C", "C", "C", "C", "W", "W", "W", "W", "W", "W", "W", "W", "W", "W", "W", "W", "W", "W", "W", "W", "W", "W", "W", "W", "W", "W", "W", "W", "C", "C", "C", "C", "C", "C", "C", "C", "C", "C", "C", "C", "W", "W", "W", "W", "W", "W", "W", "W", "W", "W", "W", "W", "W", "W", "W", "W", "W", "W", "Re", "Re", "Re", "Re", "Re", "Re", "Re", "Re", "Re", "Re", "Re", "Re", "Re", "Re", "Re", "Re", "Re", "Re", "Re", "Re", "Re", "Re", "Re", "Re", "Re", "Re", "Re", "Re", "Re", "Re", "Re", "Re", "Re", "Re", "Re", "Re", "Re", "Re", "Re", "Re", "Re", "Re", "Re", "Re", "Re", "Re", "Re", "Re", "Re", "Re", "Re", "Re", "Re", "Re", "Re", "Re", "Re", "Re", "Re", "Re", "Re", "Re", "Re", "Re", "Re", "Re", "Re", "Re"], "positions_angstrom": [[2.881, 8.351, 15.572], [2.861, 3.044, 15.462], [2.829, 13.454, 15.477], [6.788, 9.91, 15.505], [6.683, 4.668, 15.435], [6.724, 15.04, 15.517], [0.973, 9.068, 15.568], [0.925, 3.837, 15.87], [0.946, 14.247, 15.546], [4.781, 9.299, 16.002], [4.765, 3.887, 15.876], [4.816, 14.106, 16.02], [3.656, 6.508, 14.867], [3.717, 1.254, 14.802], [3.68, 11.668, 14.801], [7.527, 6.546, 15.023], [7.537, 1.285, 14.858], [7.555, 11.702, 14.85], [1.73, 5.674, 14.922], [1.764, 0.471, 14.746], [1.775, 10.84, 14.702], [5.587, 7.318, 14.894], [5.624, 2.107, 14.904], [5.594, 12.488, 14.868], [4.43, 9.956, 13.92], [4.331, 4.789, 13.92], [4.416, 15.134, 13.923], [0.529, 8.121, 13.791], [0.544, 2.984, 13.891], [0.513, 13.342, 13.771], [3.205, 7.35, 12.933], [3.258, 2.155, 12.883], [3.24, 12.555, 12.883], [7.082, 5.64, 12.945], [7.052, 0.427, 12.904], [7.043, 10.806, 12.883], [2.032, 9.965, 12.01], [2.035, 4.772, 12.015], [2.031, 15.174, 12.003], [5.856, 8.195, 11.998], [5.883, 3.018, 12.028], [5.862, 13.399, 11.984], [3.952, 9.095, 12.013], [3.972, 3.919, 12.003], [3.958, 14.31, 12.003], [0.109, 9.07, 11.953], [0.123, 3.895, 12.001], [0.11, 14.283, 11.941], [6.635, 6.487, 11.049], [6.634, 1.311, 11.042], [6.625, 11.687, 11.028], [2.796, 6.488, 11.048], [2.792, 1.295, 11.031], [2.789, 11.68, 11.031], [4.715, 5.628, 11.054], [4.714, 0.426, 11.052], [4.704, 10.804, 11.039], [0.873, 7.346, 11.012], [0.871, 2.18, 11.035], [0.869, 12.552, 10.995], [7.377, 9.969, 10.085], [7.377, 4.774, 10.085], [7.377, 15.164, 10.085], [3.537, 8.214, 10.085], [3.537, 3.019, 10.085], [3.537, 13.409, 10.085], [6.082, 7.358, 9.182], [6.082, 2.163, 9.182], [6.082, 12.553, 9.182], [2.242, 5.629, 9.183], [2.242, 0.434, 9.183], [2.242, 10.824, 9.183], [4.942, 10.064, 8.243], [4.942, 4.869, 8.243], [4.942, 15.259, 8.243], [1.103, 8.118, 8.242], [1.103, 2.923, 8.242], [1.103, 13.314, 8.242], [6.859, 9.105, 8.284], [6.859, 3.91, 8.284], [6.859, 14.3, 8.284], [3.019, 9.078, 8.284], [3.019, 3.883, 8.284], [3.019, 14.273, 8.284], [3.2, 6.332, 5.502], [3.2, 1.137, 5.502], [3.2, 11.528, 5.502], [7.039, 6.655, 5.5], [7.039, 1.46, 5.5], [7.039, 11.85, 5.5], [0.01, 5.623, 7.279], [0.01, 0.428, 7.279], [0.01, 10.818, 7.279], [3.85, 7.365, 7.279], [3.85, 2.17, 7.279], [3.85, 12.56, 7.279], [2.428, 9.919, 6.526], [2.428, 4.724, 6.526], [2.428, 15.114, 6.526], [6.268, 8.265, 6.526], [6.268, 3.07, 6.526], [6.268, 13.46, 6.526], [1.415, 7.319, 5.757], [1.415, 2.124, 5.757], [1.415, 12.514, 5.757], [5.256, 5.668, 5.756], [5.256, 0.473, 5.756], [5.256, 10.864, 5.756], [11.384, 12.562, 17.698], [6.293, 13.491, 17.629], [11.732, 15.431, 17.459], [8.976, 14.616, 17.496], [6.785, 16.501, 17.676], [4.51, 18.173, 17.593], [9.568, 17.196, 17.669], [7.286, 19.042, 17.655], [5.033, 20.932, 17.512], [9.796, 20.026, 17.562], [7.627, 21.925, 17.454], [5.408, 23.619, 17.543], [10.402, 22.527, 17.726], [8.276, 24.55, 17.62], [5.82, 26.464, 17.671], [10.902, 25.534, 17.677], [8.486, 11.757, 17.554], [5.275, 12.396, 19.838], [7.985, 13.311, 19.684], [5.671, 15.15, 19.689], [10.682, 14.222, 19.671], [8.404, 16.041, 19.777], [6.088, 17.89, 19.819], [11.115, 16.954, 19.749], [8.862, 18.794, 19.774], [6.577, 20.642, 19.639], [11.554, 19.723, 19.706], [9.218, 21.546, 19.795], [7.065, 23.372, 19.703], [4.38, 22.469, 19.758], [9.793, 24.277, 19.74], [7.526, 26.125, 19.705], [4.813, 25.181, 19.769], [10.149, 11.469, 19.73], [11.28, 12.692, 21.934], [6.312, 13.609, 21.934], [11.732, 15.442, 21.934], [9.022, 14.525, 21.934], [6.763, 16.359, 21.934], [4.505, 18.193, 21.934], [9.473, 17.276, 21.934], [7.215, 19.109, 21.934], [4.956, 20.943, 21.934], [9.925, 20.026, 21.934], [7.667, 21.86, 21.934], [5.408, 23.693, 21.934], [10.377, 22.776, 21.934], [8.118, 24.61, 21.934], [5.86, 26.444, 21.934], [10.828, 25.527, 21.934], [8.57, 11.775, 21.934], [5.258, 12.386, 24.159], [7.968, 13.303, 24.159], [5.709, 15.137, 24.159], [10.678, 14.22, 24.159], [8.419, 16.053, 24.159], [6.161, 17.887, 24.159], [11.13, 16.97, 24.159], [8.871, 18.804, 24.159], [6.613, 20.637, 24.159], [11.581, 19.721, 24.159], [9.323, 21.554, 24.159], [7.064, 23.388, 24.159], [4.354, 22.471, 24.159], [9.774, 24.305, 24.159], [7.516, 26.138, 24.159], [4.806, 25.221, 24.159], [10.226, 11.47, 24.159]]}, "structure_relaxed_by_DFT": {"cell_angstrom": [[7.679, 0.0, 0.0], [0.0, 15.585, 0.0], [0.0, 0.0, 29.659]], "elements": ["W", "W", "W", "W", "W", "W", "C", "C", "C", "C", "C", "C", "C", "C", "C", "C", "C", "C", "W", "W", "W", "W", "W", "W", "W", "W", "W", "W", "W", "W", "W", "W", "W", "W", "W", "W", "W", "W", "W", "W", "W", "W", "C", "C", "C", "C", "C", "C", "C", "C", "C", "C", "C", "C", "W", "W", "W", "W", "W", "W", "W", "W", "W", "W", "W", "W", "W", "W", "W", "W", "W", "W", "W", "W", "W", "W", "W", "W", "C", "C", "C", "C", "C", "C", "C", "C", "C", "C", "C", "C", "W", "W", "W", "W", "W", "W", "W", "W", "W", "W", "W", "W", "W", "W", "W", "W", "W", "W", "Re", "Re", "Re", "Re", "Re", "Re", "Re", "Re", "Re", "Re", "Re", "Re", "Re", "Re", "Re", "Re", "Re", "Re", "Re", "Re", "Re", "Re", "Re", "Re", "Re", "Re", "Re", "Re", "Re", "Re", "Re", "Re", "Re", "Re", "Re", "Re", "Re", "Re", "Re", "Re", "Re", "Re", "Re", "Re", "Re", "Re", "Re", "Re", "Re", "Re", "Re", "Re", "Re", "Re", "Re", "Re", "Re", "Re", "Re", "Re", "Re", "Re", "Re", "Re", "Re", "Re", "Re", "Re"], "positions_angstrom": [[2.911, 8.35, 15.593], [2.86, 3.044, 15.44], [2.891, 13.417, 15.49], [6.814, 9.915, 15.485], [6.704, 4.667, 15.41], [6.761, 15.079, 15.527], [1.003, 9.074, 15.576], [0.926, 3.84, 15.89], [0.989, 14.254, 15.535], [4.794, 9.308, 16.004], [4.789, 3.878, 15.865], [4.872, 14.135, 15.933], [3.655, 6.51, 14.847], [3.711, 1.259, 14.775], [3.707, 11.655, 14.763], [7.526, 6.543, 14.988], [7.552, 1.294, 14.808], [7.576, 11.702, 14.824], [1.729, 5.642, 14.872], [1.747, 0.451, 14.697], [1.78, 10.825, 14.673], [5.556, 7.324, 14.838], [5.61, 2.117, 14.857], [5.591, 12.498, 14.794], [4.473, 9.935, 13.88], [4.356, 4.798, 13.882], [4.44, 15.149, 13.902], [0.576, 8.116, 13.785], [0.576, 2.999, 13.878], [0.569, 13.342, 13.758], [3.197, 7.347, 12.913], [3.272, 2.147, 12.859], [3.253, 12.557, 12.87], [7.086, 5.651, 12.93], [7.073, 0.413, 12.88], [7.063, 10.81, 12.873], [2.04, 9.967, 12.001], [2.05, 4.777, 12.017], [2.037, 15.169, 11.973], [5.878, 8.207, 11.978], [5.894, 3.015, 12.025], [5.872, 13.403, 11.976], [3.956, 9.083, 11.985], [3.973, 3.913, 11.976], [3.96, 14.304, 11.984], [0.12, 9.07, 11.944], [0.125, 3.903, 11.983], [0.117, 14.274, 11.925], [6.634, 6.487, 11.034], [6.639, 1.309, 11.037], [6.625, 11.684, 11.021], [2.796, 6.489, 11.039], [2.796, 1.295, 11.017], [2.791, 11.68, 11.028], [4.716, 5.627, 11.043], [4.72, 0.426, 11.05], [4.709, 10.812, 11.035], [0.873, 7.348, 11.007], [0.876, 2.179, 11.041], [0.873, 12.544, 10.992], [7.377, 9.969, 10.085], [7.377, 4.774, 10.085], [7.377, 15.164, 10.085], [3.537, 8.214, 10.085], [3.537, 3.019, 10.085], [3.537, 13.409, 10.085], [6.082, 7.358, 9.182], [6.082, 2.163, 9.182], [6.082, 12.553, 9.182], [2.242, 5.629, 9.183], [2.242, 0.434, 9.183], [2.242, 10.824, 9.183], [4.942, 10.064, 8.243], [4.942, 4.869, 8.243], [4.942, 15.259, 8.243], [1.103, 8.118, 8.242], [1.103, 2.923, 8.242], [1.103, 13.314, 8.242], [6.859, 9.105, 8.284], [6.859, 3.91, 8.284], [6.859, 14.3, 8.284], [3.019, 9.078, 8.284], [3.019, 3.883, 8.284], [3.019, 14.273, 8.284], [3.2, 6.332, 5.502], [3.2, 1.137, 5.502], [3.2, 11.528, 5.502], [7.039, 6.655, 5.5], [7.039, 1.46, 5.5], [7.039, 11.85, 5.5], [0.01, 5.623, 7.279], [0.01, 0.428, 7.279], [0.01, 10.818, 7.279], [3.85, 7.365, 7.279], [3.85, 2.17, 7.279], [3.85, 12.56, 7.279], [2.428, 9.919, 6.526], [2.428, 4.724, 6.526], [2.428, 15.114, 6.526], [6.268, 8.265, 6.526], [6.268, 3.07, 6.526], [6.268, 13.46, 6.526], [1.415, 7.319, 5.757], [1.415, 2.124, 5.757], [1.415, 12.514, 5.757], [5.256, 5.668, 5.756], [5.256, 0.473, 5.756], [5.256, 10.864, 5.756], [11.336, 12.606, 17.75], [6.301, 13.466, 17.62], [11.849, 15.422, 17.448], [9.012, 14.627, 17.473], [6.809, 16.482, 17.692], [4.528, 18.176, 17.615], [9.594, 17.158, 17.648], [7.31, 19.033, 17.653], [5.055, 20.9, 17.491], [9.818, 20.025, 17.572], [7.65, 21.905, 17.501], [5.434, 23.609, 17.513], [10.419, 22.531, 17.73], [8.243, 24.545, 17.622], [5.836, 26.451, 17.651], [10.917, 25.537, 17.668], [8.579, 11.78, 17.583], [5.286, 12.347, 19.799], [7.973, 13.285, 19.655], [5.661, 15.107, 19.647], [10.676, 14.193, 19.664], [8.376, 15.994, 19.761], [6.073, 17.841, 19.804], [11.092, 16.921, 19.71], [8.858, 18.756, 19.73], [6.578, 20.601, 19.631], [11.56, 19.697, 19.663], [9.226, 21.518, 19.768], [7.062, 23.341, 19.683], [4.355, 22.438, 19.75], [9.776, 24.263, 19.719], [7.52, 26.085, 19.667], [4.822, 25.136, 19.712], [10.143, 11.436, 19.731], [11.322, 12.676, 21.914], [6.353, 13.593, 21.914], [11.774, 15.426, 21.914], [9.063, 14.509, 21.914], [6.805, 16.343, 21.914], [4.546, 18.177, 21.914], [9.515, 17.26, 21.914], [7.257, 19.093, 21.914], [4.998, 20.927, 21.914], [9.967, 20.01, 21.914], [7.708, 21.844, 21.914], [5.45, 23.677, 21.914], [10.418, 22.76, 21.914], [8.16, 24.594, 21.914], [5.902, 26.428, 21.914], [10.87, 25.511, 21.914], [8.612, 11.759, 21.914], [5.299, 12.37, 24.139], [8.009, 13.287, 24.139], [5.751, 15.121, 24.139], [10.72, 14.204, 24.139], [8.461, 16.037, 24.139], [6.203, 17.871, 24.139], [11.171, 16.954, 24.139], [8.913, 18.788, 24.139], [6.654, 20.621, 24.139], [11.623, 19.705, 24.139], [9.364, 21.538, 24.139], [7.106, 23.372, 24.139], [4.396, 22.455, 24.139], [9.816, 24.289, 24.139], [7.558, 26.122, 24.139], [4.848, 25.205, 24.139], [10.268, 11.454, 24.139]]}, "notes_on_the_results": {"warnings": ["The ceramic's top, from which the height is taken, is at its highest C, and 0.25 Å above the bare face's. Of the atoms in its outer 1 Å, 4 of 12 C have risen by 0.11 to 0.25 Å, 5 of 10 W have risen by 0.14 to 0.26 Å and 4 of 12 C have sunk by 0.13 to 0.22 Å. The rest have kept their heights within 0.1 Å."]}, "run_times": ["search of a film's placings with PET-MAD (176 atoms): 215 s on 16 vCPUs (AMD EPYC).", "r²SCAN+rVV10 relaxation of a slab, 5 runs (68 to 176 atoms): 46 to 807 s each on 16 vCPUs (AMD EPYC)."]}